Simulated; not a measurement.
{"formula": "Mg4MnRh5", "space_group": "P4/mmm", "property": "electric field gradients and quadrupole couplings", "method": {"name": "r²SCAN", "program": "dft", "known_error": "In our tests on 74 crystals, none a known magnet or with a U, 83 quadrupole couplings lay typically 10% from the measured ones, but small ones can be far off, and in four salts with nearly degenerate d orbitals Fe's Mössbauer splittings were mostly 1.6 to 3 times too large."}, "notes": ["The gradients are those of the magnetic state, whose order, uneven filling of the orbitals or slight distortion can give a site a gradient or an asymmetry that the structure's symmetry forbids.", "The remaining notes are on the crystal's structure and ground state.", "r²SCAN can give a metal moments that are too large, or that the real one lacks, and can choose the wrong order."], "caution": "Some of these results are doubtful; see the notes after them.", "values": {"sites": null}, "structure": {"cell": {"a": 3.073, "c": 15.414}, "sites": [["Mg", "2g", 0, 0, 0.1988], ["Mg", "2g", 0, 0, 0.3994], ["Mn", "1a", 0, 0, 0], ["Rh", "1d", 0.5, 0.5, 0.5], ["Rh", "2h", 0.5, 0.5, 0.0948], ["Rh", "2h", 0.5, 0.5, 0.2986]], "relaxed_in": "r²SCAN", "starting_structure": "a calculated one from the Alexandria database"}, "ground_state": {"method": "r²SCAN", "program": "dft", "energy_above_hull_meV_per_atom": 6, "magnetic_order": "antiferromagnetic"}, "notes_on_the_results": {"notes": ["The gradients are for atoms at rest. Vzz is the tensor's principal value of largest size, in 10²¹ V/m², and η its asymmetry. C_Q is the size of eQVzz/h, for ⁵⁵Mn, which has spin 5/2 and Q = +330 mb (Stone, IAEA, INDC(NDS)-0833, 2021). A site's number counts its element's sites in the structure's order. None is given as a value, since a gradient at Mn didn't settle.", "The gradient at Mn didn't settle, since its Vzz of about +0.26 changes by 0.07 on a coarser mesh of k-points.", "Vzz at other sites: Mg1 −0.05 (with η = 0.94, so of unsure sign), Mg2 −0.03, Rh1 +0.34, Rh2 −2.31, Rh3 +0.58. Vzz at Rh1 and Rh3 is unsure, since it changes much with the k-points.", "At another element's site that isn't called unsure, a coarser mesh of k-points may change the gradient by up to a quarter, or by 0.04 × 10²¹ V/m² where it is small.", "The remaining notes are on the crystal's structure and ground state.", "In its magnetic order, a distortion shifts atoms by up to 0.02 Å, which is averaged out in the structure that is given."]}, "run_times": {"this_property": ["r²SCAN single point with electric field gradients, 2 runs (40 atoms, spin-polarised): 69 s (84 k-points) and 1.9 min (180 k-points) on 16 vCPUs (AMD EPYC)."]}}